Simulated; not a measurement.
{"material": "amorphous SiO₂/largely crystalline HfO₂ with an oxide layer of 50% Lu and 50% Mg", "family": "dipole layers between amorphous silica and largely crystalline hafnia", "design": {"dopant": "Mg", "codopant": "Lu", "share": 50}, "added_cations_1e14_per_cm2": {"Lu": 3.63, "Mg": 3.63}, "method": "Learned potentials made this structure. NEP89 quenched the two films, and PET-MAD relaxed them, and then, with every mass set to 25 u, melted the middle of the stack at 5000 K, held it at 3200 K for 4.5 ps, cooled it to 1400 K in 9 ps and then to 100 K, and relaxed it. r²SCAN at 500 eV (PAW, Γ point, dipole correction) then relaxed it for up to 12 steps, towards 0.12 eV/Å. Atoms tagged 0 stayed where the potentials put them, and those tagged 2 moved as one body. The undoped stacks' and crystalline oxides' values were calculated beforehand in the DFT code, with the same PAW files. A threshold shift is the vacuum step of a blank, which is the same stack with a layer of HfO₂, less this stack's.", "check_against_measurements": "This method missed its check: for six elements, differences between mean shifts were 0.32 V off, where 0.25 was allowed and predicting no change gives 0.44. That supports a large change's direction, and not its size. The other quantities are unchecked. No measured shift was compared for Lu.", "limits": "There is no silicon channel, gate metal or fixed charge, and the layer was put at the interface by hand. The potentials have no explicit long-range electrostatics. PET-MAD's energies favour large dipoles more than r²SCAN's do, so it probably exaggerates differences between layers. The slab's free faces can set its gap. The melt's height is fixed by an assumed volume for each oxide, which the added thickness mostly repeats.", "note": "This is one small glass. Its step scatters from glass to glass by 0.6 to 1.2 V, depending on the layer, so only the mean of many is a prediction. A state's shares are as the DFT code divides it among the atoms, and another division would give other shares.", "zero_of_the_shifts": "The blank only adds HfO₂ to HfO₂, which should shift nothing, yet its vacuum step lies 0.26 ± 0.05 V from that of the stack with no layer, for an unknown cause. So the zero of these shifts is unsure by about that much, and those from the blank were mostly more negative than the measured ones.", "threshold_shift_of_all_cells_V": {"mean": -0.289, "standard_error": 0.077, "cells": 128, "mean_from_the_stack_with_no_layer": -0.025}, "r2SCAN": {"vacuum_step_hafnia_less_silica_eV": -0.591, "slab_gap_eV": 4.03, "highest_filled_state_shares": {"Si": 0.0, "O": 0.93, "Hf": 0.04, "Mg": 0.0, "Lu": 0.02}, "lowest_empty_state_shares": {"Si": 0.01, "O": 0.41, "Hf": 0.58, "Mg": 0.0, "Lu": 0.0}, "threshold_shift_V": -0.03, "largest_force_left_eV_per_angstrom": 0.09, "dopants": {"Lu": {"effective_coordination_number": 5.22, "oxygen_bond_angstrom": 2.195, "share_of_its_oxygens_on_Si": 0.38, "share_of_its_oxygens_on_Hf": 0.56}, "Mg": {"effective_coordination_number": 4.19, "oxygen_bond_angstrom": 1.998, "share_of_its_oxygens_on_Si": 0.76, "share_of_its_oxygens_on_Hf": 0.41}}, "Si_O_Si_bridges": 41, "oxygens_on_one_Si": 14, "O_O_bonds": 0}, "structure_from_the_learned_potentials": {"cell_angstrom": [10.5, 10.5, 29.0], "elements": "Si O O Si Si O O O O Si O O O Si O Si O Si O O O O Si O Si Si Si Si O O Si O O O Si Si Si Si O O O O Si O O O Si O O O O O O O O Si O O O O O O O O O Si O Si O Si O Si O O O Hf O O Hf O Hf Hf Hf O O Hf Hf O Hf O O O Hf O Hf O O O O O Hf Hf O O Hf O Hf O O O O O O Hf Hf O O Hf O O O O O Hf O Hf O O O Hf O Hf O O O Hf Hf O O Hf O O O O O Mg Mg Mg O O O O Lu O Lu O Lu O O Lu O Mg", "tags": "011110101110101011011100011100110011010010000101001111111101111000100001212211212121211222211211112122212211112111122122121122222212211212112121111111111111111111", "positions_angstrom": [[6.169, 8.598, 8.641], [1.354, 2.357, 11.831], [10.31, 3.177, 9.868], [2.286, 8.639, 12.5], [10.332, 7.272, 13.144], [3.147, 6.063, 6.882], [3.89, 6.038, 13.021], [7.966, 6.501, 6.138], [5.563, 8.204, 10.118], [8.215, 9.619, 13.138], [9.083, 0.701, 16.041], [3.481, 0.656, 8.301], [7.887, 7.152, 10.753], [1.668, 5.991, 7.572], [7.202, 9.479, 11.791], [1.436, 3.488, 6.273], [3.727, 8.669, 13.411], [2.543, 2.154, 12.945], [7.749, 8.847, 8.832], [0.378, 3.625, 18.189], [5.359, 1.191, 10.29], [1.202, 8.017, 13.572], [9.06, 3.06, 6.618], [9.16, 4.525, 7.263], [2.323, 1.757, 8.489], [1.313, 3.358, 10.519], [4.234, 4.476, 12.85], [1.472, 6.459, 10.674], [2.502, 4.258, 5.26], [5.231, 5.897, 5.482], [8.848, 7.873, 9.58], [1.716, 4.863, 10.9], [0.892, 1.212, 9.011], [1.892, 6.64, 9.052], [6.63, 7.978, 11.334], [5.916, 3.312, 15.006], [6.396, 6.218, 6.626], [4.69, 7.294, 13.671], [6.425, 4.864, 7.563], [9.197, 1.808, 7.652], [9.045, 8.238, 13.123], [5.918, 7.503, 7.481], [6.14, 3.351, 6.986], [2.119, 2.193, 6.937], [5.834, 2.175, 8.055], [2.61, 2.889, 9.592], [3.899, 4.96, 5.909], [6.0, 7.422, 12.702], [10.445, 3.09, 5.678], [4.702, 3.563, 6.237], [5.048, 7.237, 15.234], [2.925, 3.691, 13.377], [2.495, 7.52, 11.329], [5.123, 1.897, 15.196], [9.952, 6.358, 14.483], [5.196, 2.188, 11.636], [4.68, 3.745, 11.433], [9.052, 0.817, 10.123], [7.493, 2.953, 6.103], [5.539, 4.224, 13.749], [10.082, 8.651, 10.172], [1.79, 10.021, 11.947], [7.472, 2.832, 14.967], [9.209, 6.753, 8.47], [0.376, 6.528, 6.651], [5.028, 0.92, 8.72], [9.221, 0.326, 12.741], [9.854, 1.72, 9.134], [5.696, 10.062, 8.22], [9.309, 6.097, 7.021], [1.32, 4.409, 7.632], [8.998, 6.792, 15.884], [7.372, 9.994, 21.923], [7.442, 0.032, 18.121], [2.119, 2.259, 23.688], [5.623, 3.63, 22.213], [5.652, 3.185, 20.071], [7.438, 6.484, 15.634], [3.874, 6.214, 23.316], [2.109, 8.638, 20.126], [2.122, 3.629, 22.215], [5.545, 9.67, 18.453], [9.122, 8.88, 22.216], [3.748, 8.525, 18.137], [5.625, 5.068, 23.739], [7.426, 1.766, 19.662], [0.297, 7.518, 19.631], [7.371, 7.468, 21.731], [0.374, 6.215, 23.316], [0.37, 7.467, 21.731], [9.122, 7.51, 23.689], [4.207, 5.787, 18.312], [2.262, 10.056, 18.273], [5.624, 10.318, 23.738], [2.412, 4.556, 18.209], [3.264, 2.803, 17.872], [7.106, 5.502, 18.464], [9.062, 3.358, 20.108], [2.12, 7.508, 23.691], [5.573, 9.932, 16.349], [2.122, 8.879, 22.217], [7.374, 6.215, 23.315], [3.867, 7.467, 21.732], [0.652, 0.966, 17.763], [0.373, 0.966, 23.313], [0.372, 9.993, 21.925], [0.499, 2.101, 19.59], [1.833, 6.227, 19.321], [2.128, 0.885, 19.844], [5.638, 4.209, 16.311], [0.369, 2.217, 21.729], [6.602, 7.882, 17.81], [0.186, 3.047, 14.976], [8.889, 4.382, 18.356], [7.5, 7.218, 19.57], [9.122, 10.318, 23.739], [3.866, 2.217, 21.73], [5.785, 6.022, 16.953], [0.374, 4.744, 21.926], [2.123, 10.317, 23.74], [2.218, 3.469, 20.112], [5.62, 2.26, 23.684], [9.313, 6.112, 19.51], [3.627, 7.272, 19.626], [2.125, 5.067, 23.74], [3.873, 0.966, 23.314], [9.12, 2.26, 23.685], [3.873, 4.743, 21.926], [5.62, 7.51, 23.687], [9.123, 3.631, 22.213], [5.776, 0.618, 19.96], [7.373, 0.966, 23.312], [3.872, 9.993, 21.926], [7.706, 2.738, 17.902], [2.52, 0.002, 16.328], [5.622, 8.881, 22.215], [4.012, 2.016, 19.634], [7.368, 2.219, 21.728], [5.604, 8.232, 20.074], [9.489, 10.184, 17.737], [9.124, 5.068, 23.739], [8.976, 8.6, 19.93], [7.374, 4.746, 21.923], [9.657, 5.621, 16.806], [6.648, 2.014, 12.242], [7.391, 0.772, 10.999], [0.438, 4.866, 15.444], [0.044, 10.269, 11.127], [4.082, 0.508, 18.28], [9.005, 8.336, 16.378], [3.956, 1.467, 12.433], [0.513, 8.829, 18.11], [6.972, 1.115, 16.308], [2.224, 1.328, 14.259], [4.004, 0.045, 14.937], [9.344, 0.843, 19.53], [1.747, 2.192, 16.219], [7.307, 9.889, 14.412], [2.091, 4.563, 16.301], [9.205, 1.879, 14.299], [0.131, 6.531, 11.721], [6.887, 8.498, 15.789]]}, "structure_after_r2SCAN": {"cell_angstrom": [10.5, 10.5, 29.0], "elements": "Si O O Si Si O O O O Si O O O Si O Si O Si O O O O Si O Si Si Si Si O O Si O O O Si Si Si Si O O O O Si O O O Si O O O O O O O O Si O O O O O O O O O Si O Si O Si O Si O O O Hf O O Hf O Hf Hf Hf O O Hf Hf O Hf O O O Hf O Hf O O O O O Hf Hf O O Hf O Hf O O O O O O Hf Hf O O Hf O O O O O Hf O Hf O O O Hf O Hf O O O Hf Hf O O Hf O O O O O Mg Mg Mg O O O O Lu O Lu O Lu O O Lu O Mg", "tags": "011110101110101011011100011100110011010010000101001111111101111000100001212211212121211222211211112122212211112111122122121122222212211212112121111111111111111111", "positions_angstrom": [[6.169, 8.598, 8.641], [1.375, 2.261, 11.832], [10.321, 3.165, 9.885], [2.301, 8.553, 12.5], [10.353, 7.137, 13.147], [3.147, 6.063, 6.882], [3.888, 5.881, 13.053], [7.966, 6.501, 6.138], [5.552, 8.166, 10.097], [8.228, 9.432, 13.139], [9.144, 0.453, 16.03], [3.481, 0.656, 8.301], [7.86, 7.073, 10.699], [1.668, 5.991, 7.572], [7.205, 9.355, 11.798], [1.436, 3.488, 6.273], [3.737, 8.521, 13.419], [2.574, 2.003, 12.948], [7.749, 8.847, 8.832], [0.438, 3.259, 18.161], [5.399, 1.145, 10.275], [1.186, 7.956, 13.552], [9.06, 3.06, 6.618], [9.16, 4.525, 7.263], [2.323, 1.757, 8.489], [1.329, 3.302, 10.546], [4.261, 4.327, 12.875], [1.505, 6.394, 10.675], [2.502, 4.258, 5.26], [5.231, 5.897, 5.482], [8.832, 7.854, 9.585], [1.753, 4.805, 10.903], [0.892, 1.212, 9.011], [1.892, 6.64, 9.052], [6.607, 7.88, 11.308], [5.975, 3.084, 14.987], [6.396, 6.218, 6.626], [4.699, 7.142, 13.664], [6.425, 4.864, 7.563], [9.197, 1.808, 7.652], [9.011, 8.026, 13.147], [5.918, 7.503, 7.481], [6.14, 3.351, 6.986], [2.119, 2.193, 6.937], [5.834, 2.175, 8.055], [2.621, 2.876, 9.592], [3.899, 4.96, 5.909], [5.976, 7.278, 12.652], [10.445, 3.09, 5.678], [4.702, 3.563, 6.237], [5.101, 7.066, 15.212], [2.949, 3.539, 13.384], [2.541, 7.429, 11.344], [5.203, 1.66, 15.162], [10.043, 6.164, 14.464], [5.23, 2.095, 11.638], [4.721, 3.654, 11.44], [9.082, 0.804, 10.135], [7.493, 2.953, 6.103], [5.563, 4.041, 13.768], [10.056, 8.622, 10.202], [1.836, 9.936, 11.924], [7.536, 2.625, 14.967], [9.209, 6.753, 8.47], [0.376, 6.528, 6.651], [5.028, 0.92, 8.72], [9.245, 0.125, 12.722], [9.854, 1.72, 9.134], [5.696, 10.062, 8.22], [9.309, 6.097, 7.021], [1.32, 4.409, 7.632], [9.044, 6.512, 15.856], [7.428, 9.539, 21.926], [7.509, -0.292, 18.1], [2.174, 1.803, 23.692], [5.678, 3.175, 22.217], [5.697, 2.794, 20.074], [7.487, 6.214, 15.587], [3.93, 5.758, 23.32], [2.164, 8.236, 20.129], [2.177, 3.173, 22.219], [5.609, 9.327, 18.455], [9.177, 8.425, 22.219], [3.81, 8.163, 18.128], [5.68, 4.613, 23.743], [7.488, 1.393, 19.652], [0.363, 7.142, 19.631], [7.426, 7.013, 21.735], [0.43, 5.76, 23.32], [0.425, 7.012, 21.735], [9.177, 7.054, 23.693], [4.278, 5.443, 18.31], [2.313, 9.691, 18.249], [5.679, 9.863, 23.742], [2.503, 4.208, 18.208], [3.301, 2.429, 17.857], [7.186, 5.179, 18.403], [9.117, 2.972, 20.093], [2.174, 7.053, 23.695], [5.625, 9.68, 16.367], [2.177, 8.424, 22.221], [7.429, 5.76, 23.319], [3.922, 7.012, 21.736], [0.705, 0.612, 17.759], [0.428, 0.51, 23.317], [0.427, 9.538, 21.929], [0.55, 1.724, 19.582], [1.887, 5.857, 19.297], [2.158, 0.484, 19.839], [5.685, 3.958, 16.301], [0.424, 1.762, 21.733], [6.683, 7.575, 17.801], [0.244, 2.815, 14.962], [8.972, 4.033, 18.343], [7.561, 6.843, 19.572], [9.177, 9.863, 23.743], [3.921, 1.762, 21.734], [5.846, 5.757, 16.949], [0.429, 4.289, 21.93], [2.178, 9.862, 23.743], [2.276, 3.066, 20.106], [5.675, 1.805, 23.688], [9.382, 5.726, 19.5], [3.689, 6.91, 19.617], [2.18, 4.612, 23.744], [3.928, 0.511, 23.318], [9.175, 1.805, 23.689], [3.928, 4.288, 21.929], [5.675, 7.054, 23.691], [9.178, 3.176, 22.217], [5.851, 0.229, 19.964], [7.428, 0.511, 23.316], [3.927, 9.538, 21.929], [7.741, 2.409, 17.903], [2.572, -0.29, 16.313], [5.677, 8.426, 22.218], [4.049, 1.635, 19.636], [7.423, 1.764, 21.732], [5.66, 7.842, 20.07], [9.547, 9.851, 17.702], [9.179, 4.613, 23.743], [9.03, 8.193, 19.954], [7.428, 4.29, 21.927], [9.696, 5.323, 16.765], [6.669, 1.886, 12.264], [7.443, 0.662, 11.039], [0.532, 4.632, 15.423], [0.079, 10.222, 11.131], [4.124, 0.137, 18.306], [9.054, 8.058, 16.355], [3.972, 1.356, 12.372], [0.553, 8.475, 18.12], [7.035, 0.872, 16.321], [2.305, 1.139, 14.252], [4.081, -0.185, 14.959], [9.406, 0.461, 19.52], [1.753, 1.896, 16.248], [7.326, 9.695, 14.416], [2.154, 4.276, 16.318], [9.259, 1.66, 14.299], [0.156, 6.465, 11.693], [6.929, 8.244, 15.764]]}, "run_times": ["melt and quench of 2 cells with the learned potential PET-MAD, 64 runs (162 atoms): 2,270 to 4,951 s each on 4 vCPUs (AMD EPYC, Intel Xeon).", "r²SCAN relaxation, 128 runs (162 atoms): 87 to 965 s each on 16 vCPUs (AMD EPYC, Intel Xeon).", "HSE06 single point, 4 runs (162 atoms): 624 to 1,263 s each on 16 vCPUs (AMD EPYC, Intel Xeon)."]}